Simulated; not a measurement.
{"subject": "A step of wet etching: the Si–O bond of Si(CH₃)(OH)₂–OSi(OH)₃, attacked in water by H₃PO₄ with H₃O⁺, with 3 further water molecules", "context": "The cluster is a free molecule that stands for one site of a low-k organosilicate, with no lattice to hold it. The etchant is met in hot phosphoric acid. Clusters and etchants are crossed systematically, so this needn't be a workable etch, and one step's rate isn't a film's etch rate.", "cluster_smiles": "C[Si:1](O)(O)[O:2][Si](O)(O)O", "etchant_smiles": "[OH:3]P(O)(O)=O.[OH3+]", "numbered_atoms": "1 is the centre, 2 leaves it, and 3 or an atom like it attacks. Protons on N, O, S and halogens are free to move, so the names are of the starting forms.", "total_charge": 1, "method": {"search": "A learned potential (OrbMol-v2), with a correction for the solvent that we fitted to DFT, searched at random for the complexes, intermediates and saddles, with protons passing directly or by way of the other molecules. It kept only paths on which the named etchant breaks the named bond, though a water may bind the centre too, and which leave the cluster's other bonds whole. So an attack by another of the molecules, on another bond or on a capping group may be faster. Most of that search ran on a quicker network that we taught to copy the potential, which then refined the lowest. All structures are closed shells, so no path by way of radicals, or of the solid's own electrons and holes, was searched.", "structures_and_vibrations": "B3LYP-D4 in PySCF, in a C-PCM continuum of water with SMD's radii (but at least 2 Å for metals), then converged the lowest candidates, followed each saddle downhill to both its ends by relaxations in short steps, and gave the vibrations, by differences of its forces. Its basis is def2-SVP on H to F, and def2-TZVP on heavier atoms without the main groups' f functions, with diffuse functions on N, chalcogens and halogens. Every structure, vibration and energy here is from DFT or beyond. ", "energies": "Final energies are single points by PySCF, in the def2-TZVPD basis with density fitting, in SMD's continuum of water at 25 °C, with SMD18's radii for Br and I and at least 2 Å for each metal. Elements past Kr have def2's scalar-relativistic core potentials, and there is no other relativity, no spin–orbit coupling and no counterpoise correction. The second continuum is C-PCM, with 1.2 times the van der Waals radii (1.32 Å for H, and at least 2.4 Å for metals) and no surface tensions. The values in a vacuum are on the same structures. There most ions with two or more negative charges don't bind their last electrons, which only the basis holds in. CCSD(T) is a composite estimate of its basis limit in a vacuum, with ωB97M-V's solvation energy added: Hartree–Fock in quadruple zeta, MP2's correlation extrapolated from triple and quadruple zeta (both by PySCF), and Psi4's DLPNO-CCSD(T) less its local MP2 in triple zeta, with its normal cut-offs, but for a tight one on pairs and looser ones on triples. The bases are jun-cc-pV(n+d)Z for H, B to F and Al to Cl, cc-pwCVnZ for the d block, and aug-cc-pwCVnZ less its highest diffuse shell for the heavier p block, with core potentials from Cu on. The d block's outer cores and the heavier p block's d shells are correlated, and other cores are frozen. On 14 small reactions of ours, the local approximation was 0.014 eV (0.6% of their mean size) from canonical CCSD(T) on average, and at most 0.04 eV (3%), and bound every complex a little too weakly.", "charges_and_bond_orders": "Charges, Wiberg's bond orders (both in intrinsic atomic orbitals) and frontier levels are ωB97M-V's in SMD. Atoms are numbered by their lines in that point's own structure, and angles are in degrees.", "free_energies": "A free energy adds to each method's energy the zero-point and thermal terms of a rigid rotor and harmonic oscillator, with Grimme's free-rotor entropy for soft modes, at 1 mol/L. Each state is the lowest arrangement that was found for it, with no symmetry number or entropy of conformers, so values are for one bond. Changes of conformer and of hydrogen bonds, the moves of protons away from an intermediate's centre or within the reactants' and products' complexes, and a metal's uptake of water are all taken to be fast.", "barriers_and_rates": "The barrier is the largest rise in free energy along the path, from the separate reactants, their complex, or any intermediate that is reached before that rise's top. B3LYP-D4, with estimated thermal terms, judges which minima off the path are so reached. But where such a minimum seemed deep enough to raise the barrier, and its way in lay within about 30 kJ/mol of that top, ωB97M-V at 25 °C settles it for all methods. Every method's barrier is along the path that is lowest by ωB97M-V, which needn't be its own lowest. Rates are Eyring's, with no tunnelling or recrossing. The continuum is that of pure water at 25 °C at every temperature, which is a rough stand-in for a hot or concentrated bath, and its own entropy is counted in the energy. Bringing molecules together costs a gas's entropy here, so a barrier from the separate reactants probably grows too fast with temperature, by roughly 15 kJ/mol in 100 K, and these rates give no reliable activation energy."}, "known_errors": "These calculations missed their check against measurements, in every method. On 31 measured rates of molecules in water, ωB97M-V's barriers are 13 kJ/mol (17%) off on average, which is over a hundredfold in rate. It orders 49 of 53 clearly different pairs of molecules' rates rightly, but its differences are about as far off as the measured ones are large. Against 19 etch rates of Si, Ge and their compounds, each taken as one site's barrier, it's 27 kJ/mol (30%) off, and orders only 16 of 21 clear pairs rightly, so it doesn't predict selectivities. Its 22 activation energies are 30 kJ/mol (51%) too low on average. No molecule tested an oxidation, fluoride's attack on Si, or any bond of Si or Ge but Si–O, and nothing tested HfO₂, ZrO₂, a low-k film or any III–V compound but AlN. For Si–O bonds, ωB97M-V's barriers are 13 kJ/mol (19%) too high on average for four methylsiloxanes with H₃O⁺ and OH⁻, but 30 (30%) too low against six etch rates of silica. In our own tests, three new searches in place of the one, with an earlier and less thorough way of following them up, moved 102 barriers by 4 kJ/mol (6%) on average, 13 of them by over 10, and by at most 26. Converging and vibrating the structures again in a triple-zeta basis on every atom moved 21 smaller cases' barriers by 1.2 kJ/mol (1.4%) on average, and by at most 4. The forces leave out the grid's response. Adding it, on a finer grid, moved 34 structures' free energies by 0.3 kJ/mol on average (0.4% of a typical barrier), and by at most 3.", "separate_reactants": {"about": "The zero of every level is the cluster alone at 1 mol/L, and the etchant together with its waters at 1 mol/L, each in the continuum. That leaves out the coming together of H₃PO₄ and H₃O⁺ from a dilute bath, whose free energy is +10 kJ/mol by ωB97M-V at 1 mol/L, from three waters round each. The etchant's waters are arranged as in a further search, for forms with fewer hydrogen bonds, whose softer vibrations lower the free energy. ", "cluster": {"centre": "Si2", "centre's_charge": 1.86, "centre's_neighbours": [{"atoms": "Si2–O5", "group": "O(Si), which leaves", "length_ang": 1.644, "bond_order": 0.7, "charge": -1.02, "hydrogen_bonds_accepted": 0}, {"atoms": "Si2–C1", "group": "CH₃", "length_ang": 1.836, "bond_order": 0.81, "charge": -0.94, "angle_from_the_leaving_atom": 112}, {"atoms": "Si2–O3", "group": "OH", "length_ang": 1.657, "bond_order": 0.72, "charge": -0.9, "hydrogen_bonds_accepted": 1, "angle_from_the_leaving_atom": 102}, {"atoms": "Si2–O4", "group": "OH", "length_ang": 1.644, "bond_order": 0.77, "charge": -0.91, "hydrogen_bonds_accepted": 0, "angle_from_the_leaving_atom": 110}], "highest_filled_eV": -11.26, "lowest_empty_eV": 0.559}, "etchant_with_its_waters": {"molecules": "H₄PO₄⁺ + 4 H₂O", "highest_filled_eV": -12.009, "imaginary_modes_counted_as_real_per_cm": ["22i"]}}, "mechanism": "associative: the centre takes a new group, and the bond breaks afterwards", "lowest_path_found": [{"point": "the reactants' complex", "molecules": "Si₂CH₈O₆ + H₃PO₄ + H₃O⁺ + 3 H₂O", "free_energy_at_25_C_kJ_per_mol": {"ωB97M-V": 22.4, "PBE0-D3(BJ)": 6.6, "r²SCAN-D4": 9.9, "LC-ωPBE-D3(BJ)": 21.3, "ωB97M-V in C-PCM": 31.6}, "energy_without_thermal_terms_by_ωB97M-V_kJ_per_mol": -77.9, "centre": "Si2", "centre's_charge": 1.86, "centre's_neighbours": [{"atoms": "Si2–O5", "group": "O(Si), which leaves", "length_ang": 1.635, "bond_order": 0.71, "charge": -1.01, "hydrogen_bonds_accepted": 0}, {"atoms": "Si2–C1", "group": "CH₃", "length_ang": 1.838, "bond_order": 0.82, "charge": -0.94, "angle_from_the_leaving_atom": 110}, {"atoms": "Si2–O3", "group": "OH", "length_ang": 1.655, "bond_order": 0.73, "charge": -0.87, "hydrogen_bonds_accepted": 1, "angle_from_the_leaving_atom": 109}, {"atoms": "Si2–O4", "group": "OH", "length_ang": 1.649, "bond_order": 0.73, "charge": -0.87, "hydrogen_bonds_accepted": 1, "angle_from_the_leaving_atom": 110}]}, {"point": "saddle 1", "what": "Between the two ends of its descents, Si2–O12 forms and H23 moves from O16 to O4.", "unstable_mode_per_cm": "106i", "that_mode_mostly_changes": ["Si2–O12"], "free_energy_at_25_C_kJ_per_mol": {"ωB97M-V": 62.9, "PBE0-D3(BJ)": 62.6, "r²SCAN-D4": 62.2, "LC-ωPBE-D3(BJ)": 67.7, "ωB97M-V in C-PCM": 60.5}, "energy_without_thermal_terms_by_ωB97M-V_kJ_per_mol": -33.5, "centre": "Si2", "centre's_charge": 1.81, "centre's_neighbours": [{"atoms": "Si2–O5", "group": "O(Si), which leaves", "length_ang": 1.629, "bond_order": 0.72, "charge": -1.01, "hydrogen_bonds_accepted": 0}, {"atoms": "Si2–C1", "group": "CH₃", "length_ang": 1.839, "bond_order": 0.84, "charge": -0.91, "angle_from_the_leaving_atom": 119}, {"atoms": "Si2–O3", "group": "OH", "length_ang": 1.653, "bond_order": 0.75, "charge": -0.88, "hydrogen_bonds_accepted": 1, "angle_from_the_leaving_atom": 116}, {"atoms": "Si2–O4", "group": "OH₂", "length_ang": 1.778, "bond_order": 0.51, "charge": -0.72, "hydrogen_bonds_accepted": 0, "angle_from_the_leaving_atom": 94}, {"atoms": "Si2–O12", "group": "O(P)", "length_ang": 2.309, "bond_order": 0.2, "charge": -1.0, "hydrogen_bonds_accepted": 0, "angle_from_the_leaving_atom": 84}], "other_imaginary_modes_counted_as_real_per_cm": ["52i"]}, {"point": "intermediate 1", "what": "an adduct", "molecules": "Si₂CH₁₂PO₁₀⁺ + 4 H₂O", "free_energy_at_25_C_kJ_per_mol": {"ωB97M-V": 52.9, "PBE0-D3(BJ)": 49.3, "r²SCAN-D4": 48.5, "LC-ωPBE-D3(BJ)": 55.4, "ωB97M-V in C-PCM": 53.0}, "energy_without_thermal_terms_by_ωB97M-V_kJ_per_mol": -48.4, "centre": "Si2", "centre's_charge": 1.79, "centre's_neighbours": [{"atoms": "Si2–O5", "group": "O(Si), which leaves", "length_ang": 1.646, "bond_order": 0.7, "charge": -1.01, "hydrogen_bonds_accepted": 0}, {"atoms": "Si2–C1", "group": "CH₃", "length_ang": 1.851, "bond_order": 0.83, "charge": -0.91, "angle_from_the_leaving_atom": 118}, {"atoms": "Si2–O3", "group": "OH", "length_ang": 1.665, "bond_order": 0.73, "charge": -0.87, "hydrogen_bonds_accepted": 1, "angle_from_the_leaving_atom": 117}, {"atoms": "Si2–O4", "group": "OH₂", "length_ang": 2.043, "bond_order": 0.32, "charge": -0.7, "hydrogen_bonds_accepted": 0, "angle_from_the_leaving_atom": 89}, {"atoms": "Si2–O12", "group": "O(P)", "length_ang": 1.816, "bond_order": 0.48, "charge": -0.96, "hydrogen_bonds_accepted": 0, "angle_from_the_leaving_atom": 95}]}, {"point": "saddle 2", "what": "Between the two ends of its descents, H37 moves from O18 to O5.", "unstable_mode_per_cm": "611i", "that_mode_mostly_changes": ["O18–H37", "O5–H37"], "free_energy_at_25_C_kJ_per_mol": {"ωB97M-V": 77.9, "PBE0-D3(BJ)": 77.1, "r²SCAN-D4": 73.6, "LC-ωPBE-D3(BJ)": 78.0, "ωB97M-V in C-PCM": 83.9}, "energy_without_thermal_terms_by_ωB97M-V_kJ_per_mol": -12.0, "centre": "Si2", "centre's_charge": 1.78, "centre's_neighbours": [{"atoms": "Si2–O5", "group": "OH(Si), which leaves", "length_ang": 1.864, "bond_order": 0.43, "charge": -0.92, "hydrogen_bonds_accepted": 0}, {"atoms": "Si2–C1", "group": "CH₃", "length_ang": 1.848, "bond_order": 0.82, "charge": -0.92, "angle_from_the_leaving_atom": 95}, {"atoms": "Si2–O3", "group": "OH₂", "length_ang": 1.902, "bond_order": 0.41, "charge": -0.7, "hydrogen_bonds_accepted": 0, "angle_from_the_leaving_atom": 171}, {"atoms": "Si2–O4", "group": "OH", "length_ang": 1.653, "bond_order": 0.76, "charge": -0.88, "hydrogen_bonds_accepted": 0, "angle_from_the_leaving_atom": 88}, {"atoms": "Si2–O14", "group": "O(P)", "length_ang": 1.687, "bond_order": 0.62, "charge": -0.97, "hydrogen_bonds_accepted": 0, "angle_from_the_leaving_atom": 88}], "other_changing_bonds": [{"atoms": "O5–H37", "length_ang": 1.202, "bond_order": 0.42}, {"atoms": "O18–H37", "length_ang": 1.219, "bond_order": 0.41}]}, {"point": "intermediate 2", "what": "an adduct", "molecules": "Si₂CH₁₂PO₁₀⁺ + 4 H₂O", "free_energy_at_25_C_kJ_per_mol": {"ωB97M-V": 76.8, "PBE0-D3(BJ)": 77.3, "r²SCAN-D4": 76.0, "LC-ωPBE-D3(BJ)": 78.7, "ωB97M-V in C-PCM": 80.0}, "energy_without_thermal_terms_by_ωB97M-V_kJ_per_mol": -14.7, "centre": "Si2", "centre's_charge": 1.79, "centre's_neighbours": [{"atoms": "Si2–O5", "group": "OH(Si), which leaves", "length_ang": 1.939, "bond_order": 0.36, "charge": -0.86, "hydrogen_bonds_accepted": 0}, {"atoms": "Si2–C1", "group": "CH₃", "length_ang": 1.846, "bond_order": 0.83, "charge": -0.92, "angle_from_the_leaving_atom": 92}, {"atoms": "Si2–O3", "group": "OH₂", "length_ang": 1.856, "bond_order": 0.45, "charge": -0.71, "hydrogen_bonds_accepted": 0, "angle_from_the_leaving_atom": 173}, {"atoms": "Si2–O4", "group": "OH", "length_ang": 1.65, "bond_order": 0.76, "charge": -0.88, "hydrogen_bonds_accepted": 0, "angle_from_the_leaving_atom": 85}, {"atoms": "Si2–O14", "group": "O(P)", "length_ang": 1.679, "bond_order": 0.64, "charge": -0.97, "hydrogen_bonds_accepted": 0, "angle_from_the_leaving_atom": 87}]}, {"point": "saddle 3", "what": "Between the two ends of its descents, Si2–O5 breaks.", "unstable_mode_per_cm": "92i", "that_mode_mostly_changes": ["Si2–O5"], "free_energy_at_25_C_kJ_per_mol": {"ωB97M-V": 84.3, "PBE0-D3(BJ)": 85.6, "r²SCAN-D4": 84.2, "LC-ωPBE-D3(BJ)": 87.4, "ωB97M-V in C-PCM": 90.2}, "energy_without_thermal_terms_by_ωB97M-V_kJ_per_mol": -10.2, "centre": "Si2", "centre's_charge": 1.82, "centre's_neighbours": [{"atoms": "Si2–O5", "group": "OH(Si), which leaves", "length_ang": 2.308, "bond_order": 0.18, "charge": -0.88, "hydrogen_bonds_accepted": 0}, {"atoms": "Si2–C1", "group": "CH₃", "length_ang": 1.834, "bond_order": 0.85, "charge": -0.92, "angle_from_the_leaving_atom": 85}, {"atoms": "Si2–O3", "group": "OH₂", "length_ang": 1.768, "bond_order": 0.53, "charge": -0.71, "hydrogen_bonds_accepted": 0, "angle_from_the_leaving_atom": 172}, {"atoms": "Si2–O4", "group": "OH", "length_ang": 1.635, "bond_order": 0.79, "charge": -0.88, "hydrogen_bonds_accepted": 0, "angle_from_the_leaving_atom": 80}, {"atoms": "Si2–O14", "group": "O(P)", "length_ang": 1.657, "bond_order": 0.67, "charge": -0.96, "hydrogen_bonds_accepted": 0, "angle_from_the_leaving_atom": 81}]}, {"point": "the products' complex", "molecules": "SiCH₇PO₆ + SiH₄O₄ + H₃O⁺ + 3 H₂O", "free_energy_at_25_C_kJ_per_mol": {"ωB97M-V": 36.9, "PBE0-D3(BJ)": 25.1, "r²SCAN-D4": 27.2, "LC-ωPBE-D3(BJ)": 39.1, "ωB97M-V in C-PCM": 45.5}, "energy_without_thermal_terms_by_ωB97M-V_kJ_per_mol": -67.2, "centre": "Si2", "centre's_charge": 1.86, "centre's_neighbours": [{"atoms": "Si2–O5", "group": "OH(Si), which leaves", "length_ang": 5.056, "bond_order": 0, "charge": -0.93, "hydrogen_bonds_accepted": 0}, {"atoms": "Si2–C1", "group": "CH₃", "length_ang": 1.832, "bond_order": 0.83, "charge": -0.95}, {"atoms": "Si2–O3", "group": "OH", "length_ang": 1.64, "bond_order": 0.75, "charge": -0.87, "hydrogen_bonds_accepted": 1}, {"atoms": "Si2–O4", "group": "OH", "length_ang": 1.641, "bond_order": 0.75, "charge": -0.89, "hydrogen_bonds_accepted": 1}, {"atoms": "Si2–O14", "group": "O(P)", "length_ang": 1.67, "bond_order": 0.64, "charge": -0.96, "hydrogen_bonds_accepted": 0}]}], "barrier": {"at_25_C_kJ_per_mol": {"ωB97M-V": 84.3, "PBE0-D3(BJ)": 85.6, "r²SCAN-D4": 84.2, "LC-ωPBE-D3(BJ)": 87.4, "ωB97M-V in C-PCM": 90.2}, "range_over_the_methods_kJ_per_mol": 6.0, "that_range_as_percent_of_ωB97M-V's_barrier": 7, "by_ωB97M-V_it_runs": "from the separate reactants to saddle 3", "its_parts_by_ωB97M-V_kJ_per_mol": {"energy_in_a_vacuum": 3.3, "the_continuum": -13.6, "zero_point_energy": 23.7, "thermal_enthalpy": -7.6, "minus_T_times_entropy": 78.5}, "the_same_rise_by_the_structures'_B3LYP-D4_kJ_per_mol": 67.6}, "rates": [{"celsius": 25, "barrier_by_ωB97M-V_kJ_per_mol": 84.3, "log10_of_the_rate_per_second_with_1_mol_per_L_of_etchant_with_its_parts_together": {"ωB97M-V": -2.0, "PBE0-D3(BJ)": -2.2, "r²SCAN-D4": -2.0, "LC-ωPBE-D3(BJ)": -2.5, "ωB97M-V in C-PCM": -3.0}}, {"celsius": 80, "barrier_by_ωB97M-V_kJ_per_mol": 98.1, "log10_of_the_rate_per_second_with_1_mol_per_L_of_etchant_with_its_parts_together": {"ωB97M-V": -1.6, "PBE0-D3(BJ)": -1.8, "r²SCAN-D4": -1.6, "LC-ωPBE-D3(BJ)": -2.1, "ωB97M-V in C-PCM": -2.5}}, {"celsius": 160, "barrier_by_ωB97M-V_kJ_per_mol": 118.1, "log10_of_the_rate_per_second_with_1_mol_per_L_of_etchant_with_its_parts_together": {"ωB97M-V": -1.3, "PBE0-D3(BJ)": -1.4, "r²SCAN-D4": -1.3, "LC-ωPBE-D3(BJ)": -1.7, "ωB97M-V in C-PCM": -2.0}}], "another_path": {"mechanism": "associative: the centre takes a new group, and the bond breaks afterwards", "points": ["the reactants' complex", "saddle 1", "intermediate 1", {"point": "saddle 4", "what": "Between the two ends of its descents, Si2–O5 breaks and H37 moves from O18 to O5.", "unstable_mode_per_cm": "507i", "that_mode_mostly_changes": ["O18–H37", "O5–H37"], "free_energy_at_25_C_kJ_per_mol": {"ωB97M-V": 87.3, "PBE0-D3(BJ)": 84.4, "r²SCAN-D4": 82.6, "LC-ωPBE-D3(BJ)": 88.8, "ωB97M-V in C-PCM": 90.5}, "energy_without_thermal_terms_by_ωB97M-V_kJ_per_mol": -6.0, "centre": "Si2", "centre's_charge": 1.79, "centre's_neighbours": [{"atoms": "Si2–O5", "group": "OH(Si), which leaves", "length_ang": 1.975, "bond_order": 0.36, "charge": -0.91, "hydrogen_bonds_accepted": 0}, {"atoms": "Si2–C1", "group": "CH₃", "length_ang": 1.847, "bond_order": 0.82, "charge": -0.92, "angle_from_the_leaving_atom": 90}, {"atoms": "Si2–O3", "group": "OH₂", "length_ang": 1.863, "bond_order": 0.43, "charge": -0.7, "hydrogen_bonds_accepted": 0, "angle_from_the_leaving_atom": 172}, {"atoms": "Si2–O4", "group": "OH", "length_ang": 1.643, "bond_order": 0.78, "charge": -0.9, "hydrogen_bonds_accepted": 0, "angle_from_the_leaving_atom": 92}, {"atoms": "Si2–O14", "group": "O(P)", "length_ang": 1.676, "bond_order": 0.64, "charge": -0.97, "hydrogen_bonds_accepted": 0, "angle_from_the_leaving_atom": 86}], "other_changing_bonds": [{"atoms": "O5–H37", "length_ang": 1.16, "bond_order": 0.47}, {"atoms": "O18–H37", "length_ang": 1.277, "bond_order": 0.36}]}, "the products' complex"], "barrier_at_25_C_kJ_per_mol": {"ωB97M-V": 87.3, "PBE0-D3(BJ)": 84.4, "r²SCAN-D4": 82.6, "LC-ωPBE-D3(BJ)": 88.8, "ωB97M-V in C-PCM": 90.5}}, "net_reaction": {"about": "That bond's reaction with the neutral reagent, between separate molecules in the continuum with no explicit water, each at 1 mol/L but for water, which is pure. Against eight measured equilibria, ωB97M-V's net reactions are 28 kJ/mol (109%) too favourable for the four in which HF replaces a borate's OH, and 6 (47%) off on average for the rest.", "smiles": "C[Si](O)(O)O[Si](O)(O)O + O=P(O)(O)O >> C[Si](O)(O)OP(=O)(O)O + O[Si](O)(O)O", "free_energy_at_25_C_kJ_per_mol": {"ωB97M-V": 4.6, "PBE0-D3(BJ)": 4.4, "r²SCAN-D4": 5.0, "LC-ωPBE-D3(BJ)": 4.0, "CCSD(T)": 4.7, "ωB97M-V in C-PCM": 4.9}, "energy_without_thermal_terms_by_ωB97M-V_kJ_per_mol": 4.4}, "other_saddles_or_held_points": {"about": "These are the structures' own B3LYP-D4 energies, with no thermal terms, above the reactants' complex. None is on the paths above.", "list": [{"between": ["intermediate 2", "a side reaction's product"], "is_a_saddle": true, "energy_kJ_per_mol": 82.9, "changing_bonds_ang": ["Si–O 1.90", "O–H 1.17", "O–H 1.70", "O–H 1.25"]}, {"between": ["the reactants' complex", "an adduct"], "is_a_saddle": true, "energy_kJ_per_mol": 83.4, "changing_bonds_ang": ["Si–O 2.12", "O–H 1.43", "O–H 1.06"]}, {"between": ["the products' complex", "an adduct"], "is_a_saddle": true, "energy_kJ_per_mol": 88.4, "changing_bonds_ang": ["Si–O 2.36"]}, {"between": ["the reactants' complex", "an adduct"], "is_a_saddle": true, "energy_kJ_per_mol": 107.9, "changing_bonds_ang": ["Si–O 2.27", "O–H 1.30", "O–H 1.13"]}, {"between": ["the products' complex", "an adduct"], "is_a_saddle": true, "energy_kJ_per_mol": 108.8, "changing_bonds_ang": ["Si–O 2.05", "O–H 1.12", "O–H 1.33"]}, {"between": ["the reactants' complex", "the products' complex"], "is_a_saddle": true, "energy_kJ_per_mol": 110.3, "changing_bonds_ang": ["Si–O 1.98", "Si–O 1.85", "O–H 1.16", "O–H 1.07", "O–H 1.26", "O–H 1.61", "O–H 1.41"]}]}, "starts_in_the_search": 9157, "series": ["Si–OSi(OH)₃, with OH or CH₃ on the centre, in which what changes is the number of CH₃ groups on the centre", "Si(CH₃)(OH)₂–OSi(OH)₃ with each etchant"], "structures_ang": {"the separate cluster": ["C 2.202 -0.424 -1.219", "Si 0.747 -0.861 -0.187", "O -0.533 -1.465 -1.049", "O 1.252 -1.930 0.954", "O 0.080 0.462 0.525", "Si -1.331 1.271 0.646", "O -1.255 2.757 -0.022", "O -1.730 1.491 2.215", "O -2.477 0.441 -0.173", "H 3.002 0.012 -0.599", "H 1.919 0.311 -1.988", "H 2.605 -1.317 -1.722", "H -0.440 -2.293 -1.544", "H 0.608 -2.295 1.581", "H -0.762 3.458 0.430", "H -1.741 0.724 2.807", "H -2.147 -0.343 -0.656"], "the reactants' complex": ["C 2.710 -1.864 -0.822", "Si 1.166 -1.440 0.080", "O 0.643 -2.657 1.072", "O -0.134 -1.227 -0.911", "O 1.395 -0.096 0.983", "Si 1.158 1.461 1.375", "O 0.961 2.361 0.014", "O -0.151 1.652 2.316", "O 2.465 2.066 2.141", "O -2.638 -1.252 -0.295", "P -3.137 -0.055 0.577", "O -4.631 -0.423 0.930", "O -2.286 -0.025 1.888", "O -3.144 1.277 -0.084", "O -1.403 -2.171 2.823", "O 0.011 0.603 -2.851", "O 2.379 1.787 -2.200", "O -1.241 2.329 -1.376", "H 3.542 -2.009 -0.114", "H 2.584 -2.786 -1.410", "H 2.986 -1.048 -1.508", "H 1.304 -3.164 1.568", "H -0.065 -0.594 -1.677", "H 1.571 2.198 -0.755", "H -0.945 1.094 2.150", "H 2.756 1.661 2.972", "H -1.645 -1.258 -0.521", "H -4.766 -1.268 1.397", "H -2.053 -2.891 2.790", "H -0.681 -2.432 2.199", "H -2.012 1.888 -0.847", "H -1.959 -0.944 2.283", "H 0.919 0.993 -2.801", "H -0.160 0.386 -3.781", "H 3.150 1.208 -2.086", "H 2.702 2.546 -2.714", "H -0.898 1.659 -2.057", "H -0.455 2.437 -0.746"], "saddle 1": ["C -1.090 2.285 1.356", "Si -0.151 1.156 0.250", "O 1.457 0.864 0.502", "O 0.100 2.201 -1.167", "O -0.961 0.017 -0.588", "Si -0.968 -1.434 -1.305", "O -2.197 -2.249 -0.591", "O 0.418 -2.252 -1.009", "O -1.254 -1.257 -2.898", "O -2.646 -1.334 1.886", "P -1.294 -1.203 2.683", "O -0.286 -0.353 1.992", "O -1.753 -0.673 4.095", "O -0.762 -2.618 3.041", "O 0.819 -3.636 1.338", "O 0.681 0.791 -3.269", "O 1.420 4.379 -0.969", "O 2.449 -0.599 -1.698", "H -0.617 2.339 2.346", "H -2.114 1.903 1.490", "H -1.149 3.298 0.930", "H 1.632 0.306 1.276", "H 0.328 1.738 -2.046", "H -2.353 -3.191 -0.758", "H 1.261 -1.809 -1.289", "H -0.690 -0.577 -3.328", "H -2.560 -1.703 0.962", "H 0.635 3.073 -1.080", "H -2.130 0.225 4.101", "H -0.097 -3.032 2.359", "H 1.747 -3.519 1.593", "H 0.715 -3.142 0.487", "H 0.927 1.253 -4.086", "H 1.490 0.323 -2.954", "H 2.275 4.251 -0.527", "H 0.951 5.035 -0.427", "H 2.384 -0.023 -0.905", "H 3.385 -0.833 -1.794"], "intermediate 1": ["C 0.082 2.403 1.962", "Si 0.590 1.065 0.788", "O 2.159 0.543 0.587", "O 1.180 2.509 -0.533", "O -0.509 0.541 -0.319", "Si -0.790 -0.321 -1.661", "O -2.275 -0.974 -1.457", "O 0.304 -1.538 -1.797", "O -0.800 0.619 -2.991", "O -2.227 -0.207 2.604", "P -0.932 -1.037 2.518", "O 0.261 -0.278 1.965", "O -0.502 -1.370 3.995", "O -1.236 -2.319 1.727", "O 0.404 -3.365 0.201", "O 1.731 1.690 -3.018", "O -3.807 -0.216 0.672", "O 2.807 -0.535 -1.916", "H 0.129 3.420 1.552", "H 0.733 2.357 2.850", "H -0.945 2.206 2.304", "H 2.390 -0.207 1.156", "H 0.521 3.213 -0.648", "H -2.716 -1.440 -2.184", "H 1.256 -1.283 -1.931", "H 0.048 1.079 -3.197", "H -2.884 -0.201 1.775", "H 1.447 2.244 -1.460", "H -1.143 -1.892 4.510", "H 1.304 -3.365 0.564", "H 0.423 -2.744 -0.573", "H -0.488 -2.769 1.108", "H 2.189 2.271 -3.645", "H 2.321 0.916 -2.854", "H -3.307 -0.479 -0.140", "H -4.140 0.678 0.495", "H 3.620 -1.056 -2.001", "H 2.802 -0.160 -1.007"], "saddle 2": ["C 1.825 0.245 2.011", "Si 0.303 -0.122 1.031", "O -0.831 0.565 2.394", "O -0.432 -1.602 1.068", "O 1.219 -0.698 -0.487", "Si 1.010 -2.023 -1.450", "O 1.973 -1.893 -2.746", "O 1.418 -3.413 -0.716", "O -0.580 -1.961 -1.898", "O -2.059 2.624 -0.884", "P -1.040 1.492 -1.237", "O -1.935 0.269 -1.646", "O -0.069 1.918 -2.284", "O -0.338 1.136 0.107", "O 0.931 0.102 -4.236", "O -3.025 1.924 1.500", "O -1.148 -0.721 4.643", "O 2.380 1.218 -1.384", "H 2.682 -0.354 1.672", "H 1.656 0.057 3.081", "H 2.083 1.310 1.899", "H -0.960 0.073 3.265", "H -1.153 -1.737 1.700", "H 1.699 -1.174 -3.380", "H 0.994 -3.615 0.132", "H -0.915 -2.585 -2.560", "H -2.523 2.459 -0.007", "H -1.458 -0.602 -1.803", "H 1.540 0.614 -4.789", "H -3.820 1.369 1.423", "H 1.606 1.665 -1.825", "H 0.545 0.755 -3.612", "H -3.279 2.647 2.097", "H -1.676 1.015 2.122", "H -1.043 -1.680 4.528", "H -0.476 -0.476 5.300", "H 1.877 0.198 -0.944", "H 3.020 1.004 -2.084"], "intermediate 2": ["C 1.708 0.347 1.922", "Si 0.173 -0.043 0.973", "O -0.960 0.608 2.291", "O -0.499 -1.549 0.968", "O 1.184 -0.669 -0.559", "Si 1.026 -2.007 -1.532", "O 2.039 -1.841 -2.784", "O 1.450 -3.387 -0.796", "O -0.552 -1.984 -1.997", "O -2.402 2.434 -0.888", "P -1.323 1.378 -1.303", "O -2.142 0.051 -1.521", "O -0.550 1.828 -2.483", "O -0.440 1.156 -0.030", "O 1.635 0.715 -3.681", "O -3.242 1.794 1.551", "O -1.124 -0.547 4.604", "O 2.839 1.054 -1.284", "H 2.545 -0.304 1.635", "H 1.530 0.247 3.002", "H 2.002 1.392 1.728", "H -1.025 0.151 3.195", "H -1.257 -1.705 1.549", "H 1.953 -0.987 -3.279", "H 0.954 -3.663 -0.010", "H -0.896 -2.680 -2.579", "H -2.803 2.264 0.016", "H -1.596 -0.756 -1.758", "H 1.769 1.076 -4.569", "H -4.018 1.209 1.546", "H 2.633 1.093 -2.249", "H 0.792 1.105 -3.338", "H -3.482 2.535 2.132", "H -1.840 1.015 2.047", "H -0.247 -0.692 4.994", "H -1.520 -1.432 4.547", "H 1.922 0.035 -0.844", "H 3.761 0.759 -1.216"], "saddle 3": ["C 1.685 0.296 2.121", "Si 0.102 0.013 1.239", "O -1.066 0.726 2.358", "O -0.487 -1.509 1.143", "O 1.429 -0.807 -0.462", "Si 1.269 -2.138 -1.405", "O 2.217 -2.042 -2.717", "O 1.707 -3.502 -0.634", "O -0.332 -2.157 -1.827", "O -2.073 2.387 -1.118", "P -0.995 1.278 -1.345", "O -1.814 -0.027 -1.629", "O -0.030 1.656 -2.408", "O -0.294 1.090 0.043", "O 1.242 -0.045 -4.235", "O -3.073 2.084 1.343", "O -1.364 0.038 4.770", "O 2.566 1.327 -1.421", "H 2.338 -0.584 2.047", "H 1.496 0.516 3.183", "H 2.213 1.155 1.679", "H -1.183 0.431 3.345", "H -1.368 -1.680 1.509", "H 1.935 -1.334 -3.361", "H 1.267 -3.728 0.199", "H -0.661 -2.859 -2.410", "H -2.539 2.329 -0.232", "H -1.280 -0.874 -1.754", "H 0.597 -0.360 -4.886", "H -3.918 1.605 1.372", "H 1.743 1.627 -1.867", "H 0.730 0.538 -3.629", "H -3.235 2.922 1.809", "H -1.867 1.242 2.018", "H -1.588 -0.904 4.857", "H -0.544 0.151 5.278", "H 1.967 -0.034 -0.832", "H 3.203 1.173 -2.136"], "the products' complex": ["C 2.503 2.660 1.235", "Si 0.860 1.936 0.868", "O -0.367 3.012 0.698", "O 0.390 0.805 1.960", "O -0.236 -2.770 2.355", "Si -1.239 -2.392 1.132", "O -0.551 -2.698 -0.329", "O -1.702 -0.809 1.221", "O -2.633 -3.222 1.238", "O 2.851 0.730 -1.965", "P 1.491 0.086 -1.492", "O 0.631 -0.035 -2.784", "O 1.652 -1.188 -0.738", "O 0.865 1.237 -0.648", "O -2.303 2.644 -1.204", "O -2.893 0.215 -0.884", "O 2.043 -1.315 1.988", "O -1.575 -1.380 -2.487", "H 2.482 3.206 2.192", "H 3.258 1.862 1.310", "H 2.807 3.356 0.438", "H -0.636 3.576 1.439", "H 1.058 0.097 2.167", "H 0.311 -2.238 -0.504", "H -1.022 -0.168 1.550", "H -2.645 -4.171 1.047", "H 3.443 0.141 -2.467", "H -0.230 -0.572 -2.715", "H -1.317 -2.056 -1.811", "H -1.592 2.851 -0.552", "H 0.662 -2.357 2.344", "H -2.631 1.218 -1.033", "H -2.474 -0.344 -1.612", "H -2.467 -0.113 -0.026", "H 2.154 -1.336 1.009", "H 2.924 -1.420 2.377", "H -1.911 2.806 -2.078", "H -1.961 -1.854 -3.241"], "saddle 4": ["C 1.026 0.076 2.386", "Si -0.278 -0.082 1.087", "O -1.645 0.584 2.165", "O -1.131 -1.466 0.850", "O 1.092 -0.611 -0.233", "Si 1.230 -1.848 -1.305", "O 2.758 -2.126 -1.745", "O 0.610 -3.141 -0.528", "O 0.295 -1.377 -2.579", "O -2.168 2.694 -1.143", "P -0.932 1.755 -1.329", "O -1.494 0.530 -2.143", "O 0.212 2.446 -1.972", "O -0.571 1.241 0.100", "O -2.380 -0.942 4.141", "O -3.677 1.738 0.818", "O 4.095 0.076 -2.618", "O 2.435 1.324 -0.843", "H 1.655 0.954 2.168", "H 1.678 -0.808 2.378", "H 0.597 0.202 3.389", "H -1.966 0.004 2.929", "H -0.681 -2.237 0.452", "H 3.295 -1.388 -2.132", "H 0.385 -3.960 -0.995", "H 0.307 -1.846 -3.427", "H -2.818 2.386 -0.440", "H -0.831 -0.177 -2.393", "H -3.029 -1.612 3.873", "H -4.157 2.402 1.339", "H 1.765 1.865 -1.336", "H -2.805 -0.461 4.870", "H -4.354 1.110 0.514", "H -2.436 0.977 1.703", "H 5.053 0.093 -2.457", "H 3.988 0.305 -3.556", "H 1.773 0.295 -0.480", "H 3.106 1.024 -1.508"]}, "run_times": ["search by a learned potential (OrbMol-v2) plus a model of solvation (38 atoms): 1,219 s on 32 vCPUs (Intel Xeon).", "convergence of saddles, with the descents to their ends, by B3LYP-D4 in C-PCM water, in PySCF, 9 runs (38 atoms): 1,411 to 5,687 s each on 16 vCPUs (AMD EPYC, Intel Xeon).", "relaxation of the lowest candidates by B3LYP-D4 in C-PCM water, in PySCF, 5 runs (38 atoms): 820 to 1,654 s each on 16 vCPUs (AMD EPYC, Intel Xeon).", "vibrations by B3LYP-D4 in C-PCM water, in PySCF, 16 runs (38 atoms): 1,021 to 2,220 s each on 32 vCPUs (AMD EPYC, Intel Xeon).", "def2-TZVPD single points in PySCF, in four functionals in SMD water, and in ωB97M-V also in C-PCM and a vacuum, 11 runs (38 atoms): 889 to 1,327 s each on 16 vCPUs (AMD EPYC, Intel Xeon).", "search by a learned potential (OrbMol-v2) plus a model of solvation, 4 runs (16 to 21 atoms): 89 to 1,065 s each on 16 vCPUs (AMD EPYC, Intel Xeon).", "relaxation of the lowest candidates by B3LYP-D4 in C-PCM water, in PySCF, 4 runs (16 to 21 atoms): 169 to 338 s each on 8 vCPUs (AMD EPYC).", "vibrations by B3LYP-D4 in C-PCM water, in PySCF, 4 runs (16 to 21 atoms): 161 to 357 s each on 16 vCPUs (AMD EPYC, Intel Xeon).", "def2-TZVPD single points in PySCF, in four functionals in SMD water, and in ωB97M-V also in C-PCM and a vacuum, 6 runs (8 to 21 atoms): 118 to 501 s each on 4 vCPUs (AMD EPYC, Intel Xeon).", "search by a learned potential (OrbMol-v2) plus a model of solvation, 2 runs (8 to 9 atoms): 161 to 208 s each on 4 vCPUs (AMD EPYC).", "relaxation of the lowest candidates by B3LYP-D4 in C-PCM water, in PySCF, 2 runs (8 to 9 atoms): 57 to 66 s each on 4 vCPUs (AMD EPYC).", "vibrations by B3LYP-D4 in C-PCM water, in PySCF, 2 runs (8 to 9 atoms): 62 to 79 s each on 4 vCPUs (AMD EPYC)."]}